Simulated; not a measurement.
{"formula": "K2CdSiO4", "space_group": "Pca2_1", "property": "relaxed structure and formation energy", "method": {"name": "r²SCAN", "program": "dft", "known_error": "On oxides and halides in our tests, it missed measured formation enthalpies by 0.07 eV per atom and volumes by 1% on average. Its competing phases and elements may have used any of our builds. Put on one zero, their energies agreed within 0.13 meV per atom in nine of ten, but about one magnetic run in fifty ended in another state."}, "notes": ["The hull is built from a list of measured and predicted phases of these elements, in the same method. Most of those were relaxed by a learned potential and then loosely by DFT, which in a few left the potential's cell as it was.", "A label such as K1 counts that element's sites, in the structure's order.", "The formation energy is relative to bcc K, hcp Cd, diamond Si and O₂ molecules.", "Our list of phases has no other structure of this formula, so none was compared.", "The gap in r²SCAN is typically 20 to 30% too narrow, by our tests."], "structure": {"cell": {"a": 11.236, "b": 5.611, "c": 15.979}, "sites": [["K", "4a", 0.0089, 0.0162, 0], ["K", "4a", 0.0145, 0.5009, 0.3814], ["K", "4a", 0.2345, 0.5591, 0.7562], ["K", "4a", 0.2417, 0.0433, 0.6219], ["Cd", "4a", 0.0123, 0.5151, 0.1301], ["Cd", "4a", 0.243, 0.0413, 0.8776], ["Si", "4a", 0.0105, 0.0255, 0.251], ["Si", "4a", 0.233, 0.5195, 0.5093], ["O", "4a", -0.0068, 0.2649, 0.742], ["O", "4a", 0.0292, 0.8533, 0.6615], ["O", "4a", 0.0786, 0.8934, 0.8272], ["O", "4a", 0.1104, 0.3723, 0.5321], ["O", "4a", 0.1452, 0.1262, 0.2726], ["O", "4a", 0.184, 0.3454, 0.9509], ["O", "4a", 0.194, 0.7638, 0.4605], ["O", "4a", 0.1963, 0.5832, 0.0959]], "relaxed_in": "r²SCAN", "before_relaxation": {"source": "a calculated one from the Materials Project", "space_group": "Pca2_1", "cell": {"a": 11.447, "b": 5.693, "c": 16.23}, "sites": [["K", "4a", 0.0087, 0.0105, 0], ["K", "4a", 0.0145, 0.5052, 0.3803], ["K", "4a", 0.228, 0.5475, 0.7531], ["K", "4a", 0.2392, 0.0389, 0.62], ["Cd", "4a", 0.0114, 0.5099, 0.1284], ["Cd", "4a", 0.2418, 0.0351, 0.8758], ["Si", "4a", 0.0079, 0.0146, 0.2502], ["Si", "4a", 0.2323, 0.5228, 0.5068], ["O", "4a", 0.0114, 0.2723, 0.7396], ["O", "4a", 0.0306, 0.8556, 0.6625], ["O", "4a", 0.0734, 0.895, 0.8289], ["O", "4a", 0.1105, 0.3774, 0.5299], ["O", "4a", 0.1464, 0.0884, 0.2683], ["O", "4a", 0.1909, 0.3604, 0.9415], ["O", "4a", 0.1933, 0.7769, 0.4653], ["O", "4a", 0.1939, 0.5708, 0.0929]]}}, "values": {"formation_energy_eV_per_atom": -2.216, "energy_above_hull_meV_per_atom": 1, "cohesive_energy_eV_per_atom": 4.57, "band_gap_eV": 3.33, "gap_is_direct": false, "least_direct_gap_eV": 3.41, "density_g_per_cm3": 3.73, "volume_Å3_per_atom": 15.74, "magnetic_order": "none", "dimensions_of_bonding": 3, "is_polar": true, "nearest_neighbours_Å": {"Si–O": 1.63, "Cd–O": 2.15, "K–O": 2.59}, "neighbours": {"K1": "5 O at 2.61 to 2.95 Å [distorted KO₅ square pyramid; 1 more O at 3.56 Å]", "K2": "6 O at 2.59 to 3.10 Å [2 more O at 3.66 to 3.67 Å]", "K3": "9 O at 2.68 to 3.55 Å and 1 Cd at 3.33 Å [1 more O at 3.98 Å]", "K4": "8 O at 2.69 to 3.34 Å and 1 Si at 3.22 Å [1 more O at 3.61 Å]", "Cd1 and Cd2": "4 O at 2.15 to 2.18 Å [CdO₄ tetrahedron, angles 98 to 116°]", "Si1 and Si2": "4 O at 1.63 to 1.65 Å [SiO₄ tetrahedron]", "O1": "1 Si at 1.64 Å, 1 Cd at 2.17 Å (Si–O–Cd 130°) and 3 K (1 at 2.59, 1 at 3.08 and 1 at 3.18 Å)", "O2 and O6": "1 Si at 1.64 to 1.65 Å, 1 Cd at 2.17 to 2.18 Å (Si–O–Cd 122 to 127°) and 4 K (2 at 2.64 to 2.81 and 2 at 3.21 to 3.38 Å)", "O3, O4 and O7": "1 Si at 1.64 to 1.65 Å, 1 Cd at 2.16 to 2.18 Å (Si–O–Cd 123 to 144°) and 3 K at 2.60 to 3.07 Å", "O5": "1 Si at 1.65 Å, 1 Cd at 2.15 Å (Si–O–Cd 129°) and 3 K (1 at 2.76, 1 at 2.79 and 1 at 3.10 Å)", "O8": "1 Si at 1.63 Å, 1 Cd at 2.17 Å (Si–O–Cd 130°) and 3 K (1 at 2.68, 1 at 2.71 and 1 at 3.14 Å)"}, "shortest_distances_of_other_pairs_Å": {"K–Si": 3.2, "K–Cd": 3.28, "K–K": 3.32, "Cd–Si": 3.36}, "lowest_mixture_of_other_formulas": [{"formula": "K2SiO3", "space_group": "Cmce", "share_of_atoms": 0.75, "formation_energy_eV_per_atom": -2.538, "structure_is_by_analogy": true}, {"formula": "CdO", "space_group": "Fm-3m", "share_of_atoms": 0.25, "formation_energy_eV_per_atom": -1.257, "structure_is_from": "the Materials Project"}], "energy_above_that_mixture_meV_per_atom": 1}, "notes_on_the_results": {"notes": ["DFT reaches this structure both by itself and after a learned potential has taken the relaxation's first steps. No distortion of lower symmetry was looked for, except any that an order of spins or orbitals brings, so the crystal may be unstable against one.", "Through its 4 O, each Cd shares corners with 4 Si. Through its 4 O, each Si shares corners with 4 Cd. That count leaves out K.", "The K₂SiO₃ in the mixture lies 5 meV per atom below a measured form, which is in space group P2_1/c (COD 1530995).", "The relaxed crystal is itself among the listed phases, one from the Materials Project, and the Materials Project or the COD lists a sample in its space group.", "No moments survive from a start with parallel spins.", "The band gap is indirect, from the zone-boundary point k = (0, 0.5, 0) to Γ. The least direct gap lies at Γ. Here k is in the reciprocal axes of the conventional cell."]}, "run_times": {"relaxation_and_ground_state": ["The learned potential PET-MAD, first guess at the structure, which DFT may not use (64 atoms): 18 s on 4 vCPUs (AMD EPYC).", "r²SCAN single point, 3 runs (64 atoms): from 49 s (8 k-points, spin-polarised) to 1.9 min (48 k-points) on 4 vCPUs, summing to 4.3 min.", "r²SCAN relaxation, 2 runs (64 atoms): 74 s (6 k-points, 5 steps) and 1.7 min (8 k-points, 6 steps) on 4 vCPUs (Intel Xeon 6975P-C).", "r²SCAN single point with band energies (64 atoms, 8 k-points, bands at 39 k-points): 86 s on 16 vCPUs (Intel Xeon).", "r²SCAN single point with band energies, 2 runs (64 atoms, 8 k-points): 95 s (bands at 15 k-points) and 97 s (bands at 7 k-points) on 4 vCPUs (Intel Xeon).", "Together these used 66 vCPU-minutes."]}}